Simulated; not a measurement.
{"formula": "ZrAuAl", "space_group": "F-43m", "property": "spin–orbit splittings at the band edges", "method": {"name": "r²SCAN with spin–orbit coupling", "program": "dft", "known_error": "In our tests on 11 semiconductors with no atom heavier than tellurium, r²SCAN's split-off energies were typically 5% under the measured ones (in Carrier and Wei, arXiv:cond-mat/0403409), while its gaps are usually too narrow, and its spin splittings have had only one test against measurement (Sakano et al., arXiv:1205.3005)."}, "notes": ["The bands, and so the gap, were made self-consistent with spin–orbit coupling, with no atom moved.", "Coordinates of k are in the reciprocal axes of the conventional cell.", "The remaining notes are on the crystal's structure and ground state.", "In an intermetallic compound, boride, carbide or silicide of a transition metal, the gap in r²SCAN can be too wide as well as too narrow.", "With spin–orbit coupling a gap in r²SCAN is usually too narrow, so it needn't be nearer the real one than the gap without."], "caution": "The crystal's structure or ground state is in some doubt; see the notes after the results.", "structure": {"cell": {"a": 6.292}, "sites": [["Zr", "4a", 0, 0, 0], ["Au", "4c", 0.25, 0.25, 0.25], ["Al", "4b", 0.5, 0.5, 0.5]], "relaxed_in": "r²SCAN", "starting_structure": "a calculated one from the Alexandria database"}, "values": {"r²SCAN_gap_without_the_coupling_eV": 0.74, "r²SCAN_gap_with_the_coupling_eV": 0.61, "valence_top_at": "near k = (1, 0.01, 0)", "conduction_bottom_at": "X", "valence_spin_splitting_meV": 13, "valence_spin_splitting_coefficient_α_eV_Å": 0.46, "conduction_spin_splitting_meV": 0, "conduction_spin_splitting_coefficient_α_eV_Å": 0.05}, "ground_state": {"method": "r²SCAN", "program": "dft", "energy_above_hull_meV_per_atom": 28, "magnetic_order": "none"}, "notes_on_the_results": {"notes": ["Without the coupling, neither edge is a threefold level that lies clear of the other bands, so no split-off energy is given.", "Spins at the valence edge: the band's two branches lie 13 meV apart. The edge lies 0.014 Å⁻¹ from X, where time reversal makes them meet, and 2.9 meV higher than the band there. Near X they part by 2αk, with a linear coefficient α of 0.46 eV Å across [1 0 0] and next to nothing along it. The two branches carry next to no spin.", "Spins at the conduction edge: the band's two branches lie within 1 meV of each other. Near X they part by 2αk, with a linear coefficient α of 0.05 eV Å across [1 0 0] and next to nothing along it. The spins turn the opposite way to k as k goes round the point, in Dresselhaus's pattern. Their component along any one axis makes up at most 50% of their squared length, with each direction of k weighted by its splitting squared. The points that are equivalent to it, or nearly, have other axes, and over them all the share is 33%. Rashba's pattern makes up 0% of the spins' squared length, with the same weights.", "The remaining notes are on the crystal's structure and ground state.", "The crystal lies 28 meV per atom above another structure of this formula, one from Alexandria in space group Pnma."]}, "run_times": {"this_property": ["r²SCAN+SOC single point with band energies (3 atoms, 6×6×6 k-mesh, with a search for the band edges over many further k-points): 12 s on 4 vCPUs (Intel Xeon)."]}}